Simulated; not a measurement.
{"formula": "BaPdZrSe3", "space_group": "P2_1/m", "property": "Bader charges", "method": {"name": "r²SCAN+rVV10, with Bader's analysis of the density", "program": "our DFT code", "known_error": "In our tests on over 100 crystals, our DFT code's and VASP's mean charges of an element differed by 0.01 e in the median, and by about 0.3 e at most, in perchlorates, where our DFT code's match a calculation with all the electrons."}, "notes": ["Sites are numbered by element in the order of the structure's list, and are given only where an element's atoms differ by 0.05 e or more.", "A Bader charge is not an oxidation state: in a salt it's usually smaller, and in an alloy it also counts how the atoms share the space.", "Our own script averages the atoms' charges, and gives any maximum of the density on a bond between two like atoms of a non-metal or metalloid to those atoms.", "Electrons between the atoms, as in an electride, count as an atom's unless the density has a maximum there."], "caution": "The crystal's structure or ground state is in some doubt; see the notes after the results.", "values": {"mean_charges_e": {"Ba": 1.41, "Pd": -0.23, "Zr": 1.96, "Se": -1.05}, "charges_of_unlike_sites_e": {"Se1": -1.01, "Se2": -1.2, "Se3": -0.94}, "mean_basin_volumes_Å3": {"Ba": 26.0, "Pd": 19.4, "Zr": 13.5, "Se": 29.1}}, "structure": {"cell": {"a": 7.977, "b": 3.989, "c": 9.768, "beta": 109.72}, "sites": [["Ba", "2e", 0.2513, 0.25, 0.2874], ["Pd", "2e", 0.0807, 0.25, 0.6142], ["Zr", "2e", 0.7071, 0.25, 0.1746], ["Se", "2e", 0.0844, 0.25, 0.8707], ["Se", "2e", 0.551, 0.25, 0.8708], ["Se", "2e", 0.728, 0.25, 0.4467]], "relaxed_in": "r²SCAN+rVV10", "starting_structure": "a calculated one from the Alexandria database"}, "ground_state": {"method": "r²SCAN+rVV10", "program": "our DFT code", "energy_above_hull_meV_per_atom": 22, "magnetic_order": "none"}, "notes_on_the_results": {"notes": ["The remaining notes are on the crystal's structure and ground state.", "The ground state's bands, in r²SCAN+rVV10, touch or overlap only slightly, and that functional can close a real gap."]}, "run_times": {"this_property": ["Our DFT code, r²SCAN+rVV10 single point with Bader charges (12 atoms, 320 k-points): 24 s on 16 vCPUs (AMD EPYC)."]}}